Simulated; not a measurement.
{"formula": "Ca2ScTcO6", "space_group": "P2_1/c", "property": "orbital make-up of the electronic states", "method": {"name": "r²SCAN, with Löwdin's projections of the states", "program": "our DFT code", "known_error": "In our tests on 61 crystals, our DFT code and VASP agreed within 0.05 eV on a centre and 1 point on a share nine times in ten, but another choice of orbitals often changes a share by 10 to 60% of itself, and typically moves a centre by 0.1 eV, or by 0.3 for an early metal's d and 0.7 for a metal's p."}, "notes": ["Our DFT code projects the states on free atoms' orbitals, made orthogonal by Löwdin's method, and our own script averages over energy, so counts and shares are approximate.", "A shell's centre is the mean energy of the middle 80% of its filled states, over all its element's atoms, and its marks are the means around their 10% and 90% points. Its count includes its share of the bonds, so a formally empty shell has one too.", "What a shell has below the lowest energy that is counted, as in the 2s bands of N, O and F, is left out, so its count can be short.", "Energies are from the Fermi level, and states are counted down to −12 eV. A shell may have gaps between its marks, so its centre is a mean and needn't be a level. Weight in a distant band can pull a mark far out, and the centre too.", "Densities of states are of both spins, and are converged to about 5%, except beside narrow peaks and in dips. Those at the Fermi level are averaged over about 0.1 eV, so beside a steep edge they take in its tail.", "The rest of the states lies in shells that aren't named, such as most elements' outer s, or in no orbital, as between the atoms. Most metals' empty p shells aren't projected on, so their neighbours' counts and shares take in part of that weight.", "The empty d shell of Ca is projected on for the shares, and not for the counts.", "The d shells of Ca and Sc are wide enough to take in part of the neighbours' states, so their weight in the filled states and at the Fermi level can be too high.", "The remaining notes are on the crystal's structure and ground state.", "Without a U, r²SCAN can turn an insulating oxide or halide with moments into a metal.", "r²SCAN can give a metal moments that are too large, or that the real one lacks, and can choose the wrong order."], "caution": "The crystal's structure or ground state is in some doubt; see the notes after the results.", "values": {"filled_shells": {"Sc 3d": {"electrons_per_atom": 1.3, "centre_eV": -4.15, "lower_mark_eV": -6.1, "upper_mark_eV": -2.2}, "Tc 4d": {"electrons_per_atom": 4.5, "centre_eV": -4.6, "lower_mark_eV": -6.3, "upper_mark_eV": -0.3}, "O 2p": {"electrons_per_atom": 5.1, "centre_eV": -3.67, "lower_mark_eV": -5.9, "upper_mark_eV": -2.2}}, "states_at_the_fermi_level_per_eV_per_atom": 0.17, "mean_states_per_eV_per_atom_in_ranges_from_the_fermi_level": {"−1.5 to 0 eV": 0.13, "−0.3 to 0 eV": 0.29, "0 to 0.3 eV": 0.29, "0 to 1.5 eV": 0.14}, "shares_at_the_fermi_level_percent": {"Tc 4d": 53, "O 2p": 41, "Ca 3d": 3, "Sc 3d": 1, "the rest": 2}, "states_at_the_fermi_level_per_eV_per_atom_of_its_element": {"Ca 3d": 0.023, "Sc 3d": 0.017, "Tc 4d": 0.92, "O 2p": 0.12}}, "structure": {"cell": {"a": 5.456, "b": 5.617, "c": 9.503, "beta": 125.27}, "sites": [["Ca", "4e", 0.2634, 0.0521, 0.7483], ["Sc", "2a", 0, 0, 0], ["Tc", "2d", 0.5, 0, 0.5], ["O", "4e", 0.1663, 0.029, 0.2593], ["O", "4e", 0.2597, 0.7004, 0.0505], ["O", "4e", 0.3589, 0.2154, 0.0507]], "relaxed_in": "r²SCAN", "starting_structure": "a calculated one from the Alexandria database"}, "ground_state": {"method": "r²SCAN", "program": "our DFT code", "energy_above_hull_meV_per_atom": 0, "magnetic_order": "ferromagnetic", "kind_of_order_is_decided_in_this_method": false}, "notes_on_the_results": {"notes": ["Within 1.5 eV of the Fermi level the density of states, per eV and atom and averaged over about 0.1 eV, is highest (0.38) at −0.30 eV. It stays above half of that from −0.53 to −0.03 eV. Unaveraged, it is under 0.002, as in a gap or a very light band, from about −1.87 to −1.02 eV.", "The remaining notes are on the crystal's structure and ground state.", "The magnetic order is undecided, since the lowest states are too close to rank with confidence."]}, "run_times": {"this_property": ["Our DFT code, r²SCAN single point with density of states, 2 runs (20 atoms, 245 k-points, 1,296-point k-mesh for the density of states, spin-polarised): 1.8 to 3.7 min each on 16 vCPUs.", "Of these, the runs added for the analysis of the shells (methods run: r²SCAN) used 59 vCPU-minutes.", "Of these, the runs added for the analysis of the Fermi level (methods run: r²SCAN) used 28 vCPU-minutes.", "A calculation may also rest on runs that weren't added for it."]}}